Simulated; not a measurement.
{"subject": "Diffusion of one Sn adatom at a B step (with a triangular microfacet) of Co(0001)", "series": ["Adatoms at a B step (with a triangular microfacet) of Co(0001), in which the adatom changes", "Sn adatoms at a B step (with a triangular microfacet) of metals' close-packed faces, in which the substrate's metal changes"], "substrate": "The cell has Co₁₀₈ and one adatom, in 7.55 × 17.90 Å at 90°, and is 24.6 Å high. It was cut from the hcp crystal (a = 2.516 Å in RPBE, and r²SCAN+rVV10's c/a of 1.626), with close-packed rows along x, and its lowest 54 atoms are held. The slab is the vicinal (1 0 -1 8) face, whose straight steps have no kinks and lie only four or five rows apart. In RPBE the slab's moments of over 0.3 μB are all parallel. The clean slab was relaxed in each semilocal method, also from one random shake, which found nothing lower by over 0.02 eV. No other reconstruction was tried, whatever the real face does.", "method": {"RPBE": "Plane-wave PAW in the DFT code, with a cutoff of 420 eV (the middle of a smooth one), 4 × 2 k-points shifted off Γ, Gaussian smearing of 0.15 eV extrapolated to zero, and a dipole correction. Spin is collinear, with a free moment. Each site and saddle is converged to 0.03 eV/Å on DFT's own forces, and each saddle's DFT curvature along its path is negative or nearly zero, unless a doubt says otherwise. Forces had an SCF tolerance of 1e-6 eV an atom, which is looser than the default. Each energy had the default, and the program's search for lower electronic states. In a magnetic slab that search keeps the order of the slab's moments.", "r²SCAN+rVV10": "Converged in the same way at its own lattice constant (-2.1%), with a cutoff of 510 eV. It had a search of its own, from RPBE's paths.", "search": "The learned potential PET-OMat-S v1.0.0, corrected to this case's 41 RPBE points, proposed the structures. From 16 unlike places it found 4 sites and traced 4 paths between sites, and 1 exchange with one surface atom, of which DFT followed the lowest if it came within about 0.6 eV of the hops. Every energy here is DFT's, but which sites a saddle joins, and the stability of each point in other directions, rest on that corrected potential.", "left_out": "The energies have no zero-point or thermal part, and no spin–orbit coupling. The cell is neutral, and the surface has no defects but those named."}, "known_errors": ["Against 5 measured barriers along steps, r²SCAN+rVV10's median error is 35% (0.27 eV), and against 10 measured Ehrlich–Schwoebel barriers it is 0.15 eV (120% of their mean size), with 0.68 eV the worst. PBEsol's are 39% and 136%, and RPBE's 30% and 98%. Always guessing the median measured value would err by 18% and 0.05 eV (44%), so both miss our marks. It was noticed afterwards that one measured descent probably counts from a trap at the step's brink. Counted so, r²SCAN+rVV10's median error falls to 0.10 eV (85%), which still misses. Real steps have kinks, at which descent can be easier. On flat faces, mostly of metals, r²SCAN+rVV10's barriers have a median error of 26% against 87 measurements, which misses our mark of 20%.", "Against 26 measured adsorption energies of metal atoms, nearly all on metals, r²SCAN+rVV10's median error is 26% (0.53 eV; always guessing the measured median gives 15%), and it binds too strongly in 21. That misses our mark of 10%.", "A harder search from other starts, begun on another potential, was made for 7 random cases of this sort (1 slower one had not ended, and may do worse). It changed none of 27 barriers by over 0.03 eV, and 1 more had a value in only one of the searches. Rearranged structures are only met by chance, and it met one over 0.1 eV below the usual search's lowest in none of those cases.", "In 4 random cases at steps, one more layer with a finer k-mesh and more vacuum changed barriers by a mean of 0.02 eV (4% of their mean size) and at most 0.05 eV, and adsorption energies by a mean of 0.01 eV (1% or less of their mean size) and at most 0.01 eV. It changed one case's Ehrlich–Schwoebel barriers by more, from +0.09 to -0.06 eV by a hop, and from -0.07 to -0.16 by exchange. Wider terraces weren't tried. "], "meanings": "An adsorption energy is from the clean slab and the free atom, and is negative where the atom binds. The terrace's hop runs along the step, between the first and second rows behind the edge's own. A barrier for descending counts from the lowest site at the brink, or from the terrace's if the brink has none. An Ehrlich–Schwoebel barrier is the descent's saddle less that of the terrace's hop. In an exchange the adatom takes the place of an atom of the edge, and pushes it out to the step's foot. Exchange on the terrace and along the foot isn't covered, though on some (100) faces it is the terrace's easier move.", "energies_eV": {"barrier for hopping on the terrace": {"RPBE": 0.037, "r²SCAN+rVV10": 0.077}, "barrier for hopping along the step's foot": {"RPBE": 0.196, "r²SCAN+rVV10": 0.221}, "barrier for descending by a hop": {"RPBE": 0.565, "r²SCAN+rVV10": 0.499}, "Ehrlich–Schwoebel barrier, by a hop": {"RPBE": 0.528, "r²SCAN+rVV10": 0.559}, "barrier for descending by exchange": {"RPBE": 0.425, "r²SCAN+rVV10": 0.062}, "Ehrlich–Schwoebel barrier, by exchange": {"RPBE": 0.388, "r²SCAN+rVV10": 0.123}, "energy at the step's foot, from the terrace": {"RPBE": -0.424, "r²SCAN+rVV10": -0.568}, "adsorption energy at the step's foot": {"RPBE": -3.885, "r²SCAN+rVV10": -4.726}}, "rates_per_second": {"about": "At 25, 100, 250 and 400 °C, for crossing one copy of that saddle from the site that its barrier counts from, by transition-state theory with no tunnelling or recrossing. Every method takes RPBE's prefactors, which treat the adatom alone, on a held slab, as a quantum harmonic oscillator. The prefactors haven't been checked against measurements, and an error of 0.1 eV in a barrier changes a rate 49-fold at 25 °C and 5.6-fold at 400 °C.", "hopping on the terrace": {"prefactor": "8.7e11, 8.7e11, 8.7e11, 8.7e11 (from vibrations of 1.2, 1.3 and 4.1 THz at the site, and 1.7 and 4.1 THz across the saddle)", "RPBE": "2.1e11, 2.8e11, 3.8e11, 4.6e11", "r²SCAN+rVV10": "4.4e10, 8.0e10, 1.6e11, 2.3e11"}, "hopping along the step's foot": {"prefactor": "1.4e12, 1.4e12, 1.4e12, 1.4e12 (from vibrations of 1.8, 2.6 and 3.4 THz at the site, and 3.3 and 3.5 THz across the saddle)", "RPBE": "6.9e8, 3.2e9, 1.8e10, 4.9e10", "r²SCAN+rVV10": "2.6e8, 1.5e9, 1.1e10, 3.2e10"}, "descending by a hop": {"prefactor": "7.9e11, 7.9e11, 7.9e11, 7.9e11 (from vibrations of 1.2, 1.3 and 4.1 THz at the site, and 2.0 and 4.0 THz across the saddle)", "RPBE": "2.2e2, 1.8e4, 2.9e6, 4.7e7", "r²SCAN+rVV10": "2.9e3, 1.4e5, 1.2e7, 1.5e8"}, "descending by exchange": {"prefactor": "8.7e11, 8.7e11, 8.7e11, 8.7e11 (assumed to be that for hopping on the terrace, so these rates may be tenfold off or more)", "note": "The barrier is under 3 kT from 25 °C in r²SCAN+rVV10. The motion is then no longer by separate hops, and the rate is only a scale.", "RPBE": "5.7e4, 1.6e6, 7.0e7, 5.7e8", "r²SCAN+rVV10": "7.8e10, 1.3e11, 2.2e11, 3.0e11"}}, "sites_and_saddles_in_RPBE": {"terrace site": {"nearest_neighbours_A": "1 Co at 2.62, 1 Co at 2.63, 1 Co at 2.65", "distance_beyond_the_edge's_row_A": -2.81, "height_over_the_edge's_row_A": 2.27, "most_displaced_atom_of_the_slab": "Co, by 0.03 Å", "adatom's_Bader_charge_e": 0.31, "adatom's_Hirshfeld_moment_muB_along_the_top_layer's": -0.28, "change_in_the_work_function_eV": -0.1, "atoms_around_the_adatom_A": "Sn 0.00 0.00 0.00; Co -1.28 1.17 -1.97; Co 1.28 1.17 -1.97; Co 0.01 -0.96 -2.46; Co 0.01 3.23 -1.57; Co -2.50 -0.94 -2.46; Co 2.51 -0.94 -2.46"}, "saddle on the terrace": {"energy_over_the_terrace_site_eV": 0.037, "nearest_neighbours_A": "1 Co at 2.56, 1 Co at 2.58, 1 Co at 2.90", "distance_beyond_the_edge's_row_A": -3.3, "height_over_the_edge's_row_A": 2.26, "most_displaced_atom_of_the_slab": "Co, by 0.07 Å", "adatom's_Bader_charge_e": 0.31, "adatom's_Hirshfeld_moment_muB_along_the_top_layer's": -0.29, "change_in_the_work_function_eV": -0.11, "adatom's_rough_share_of_the_motion_along_the_path": 0.99, "atoms_around_the_adatom_A": "Sn 0.00 0.00 0.00; Co -0.47 1.69 -1.87; Co 0.86 -0.50 -2.38; Co -1.69 -0.48 -2.32; Co 2.04 1.60 -1.82; Co -2.96 1.63 -1.86; Co -0.43 -2.59 -2.83; Co 0.82 3.73 -1.45; Co 3.34 -0.47 -2.35; Co -0.43 0.68 -4.11"}, "saddle of the descent by a hop": {"energy_over_the_terrace_site_eV": 0.565, "nearest_neighbours_A": "1 Co at 2.52, 1 Co at 2.53", "distance_beyond_the_edge's_row_A": 1.11, "height_over_the_edge's_row_A": 1.83, "most_displaced_atom_of_the_slab": "Co, by 0.09 Å", "adatom's_Bader_charge_e": 0.28, "adatom's_Hirshfeld_moment_muB_along_the_top_layer's": -0.35, "change_in_the_work_function_eV": -0.1, "adatom's_rough_share_of_the_motion_along_the_path": 0.97, "atoms_around_the_adatom_A": "Sn 0.00 0.00 0.00; Co -1.33 -0.67 -2.04; Co 1.35 -0.67 -2.03; Co 0.01 -2.71 -2.44; Co 0.01 0.57 -3.68; Co -3.76 -0.64 -2.00"}, "saddle of the descent by exchange": {"energy_over_the_terrace_site_eV": 0.425, "nearest_neighbours_A": "1 Co at 2.57, 2 Co at 2.64", "distance_beyond_the_edge's_row_A": -0.72, "height_over_the_edge's_row_A": 1.91, "most_displaced_atom_of_the_slab": "Co, by 0.89 Å", "adatom's_Bader_charge_e": 0.17, "adatom's_Hirshfeld_moment_muB_along_the_top_layer's": -0.21, "change_in_the_work_function_eV": -0.02, "adatom's_rough_share_of_the_motion_along_the_path": 0.22, "atoms_around_the_adatom_A": "Sn 0.00 0.00 0.00; Co 0.00 2.02 -1.59; Co 1.27 -0.96 -2.11; Co -1.27 -0.96 -2.11; Co 2.44 1.13 -1.66; Co -2.45 1.13 -1.66; Co 0.00 0.27 -3.83; Co 0.00 -3.06 -2.61"}, "site at the step's foot": {"energy_over_the_terrace_site_eV": -0.424, "nearest_neighbours_A": "2 Co at 2.69, 2 Co at 2.73, 1 Co at 2.78", "distance_beyond_the_edge's_row_A": 2.41, "height_over_the_edge's_row_A": 0.33, "most_displaced_atom_of_the_slab": "Co, by 0.04 Å", "adatom's_Bader_charge_e": 0.22, "adatom's_Hirshfeld_moment_muB_along_the_top_layer's": -0.17, "change_in_the_work_function_eV": 0.01, "atoms_around_the_adatom_A": "Sn 0.00 0.00 0.00; Co 1.29 1.10 -2.09; Co -1.29 1.10 -2.09; Co 1.27 -2.26 -0.84; Co -1.28 -2.26 -0.84; Co 0.00 -1.04 -2.57; Co 0.00 3.18 -1.62; Co 2.51 -1.03 -2.53; Co -2.52 -1.03 -2.53"}, "saddle along the step's foot": {"energy_over_the_terrace_site_eV": -0.227, "nearest_neighbours_A": "1 Co at 2.53, 1 Co at 2.54, 2 Co at 2.96", "distance_beyond_the_edge's_row_A": 2.35, "height_over_the_edge's_row_A": 0.37, "most_displaced_atom_of_the_slab": "Co, by 0.19 Å", "adatom's_Bader_charge_e": 0.3, "adatom's_Hirshfeld_moment_muB_along_the_top_layer's": -0.16, "change_in_the_work_function_eV": -0.02, "adatom's_rough_share_of_the_motion_along_the_path": 0.95, "atoms_around_the_adatom_A": "Sn 0.00 0.00 0.00; Co 0.00 1.25 -2.19; Co 0.00 -2.40 -0.85; Co -1.24 -0.96 -2.51; Co 1.25 -0.96 -2.51; Co -2.50 -2.23 -0.86; Co 2.50 -2.23 -0.86; Co -2.51 1.14 -2.10; Co 2.52 1.14 -2.10; Co -1.26 3.28 -1.66; Co 1.26 3.28 -1.66"}}, "clean_surface": {"work_function_eV": {"RPBE": 4.44, "r²SCAN+rVV10": 4.71}, "largest_Hirshfeld_moment_of_an_atom_muB": {"RPBE": 1.9, "r²SCAN+rVV10": 2.01}}, "free_atom": {"moment_muB": {"RPBE": 2.0, "r²SCAN+rVV10": 2.0}}, "run_times": ["r²SCAN+rVV10 relaxation of a bulk metal in the DFT code (2 atoms): 14 s on 8 vCPUs (AMD EPYC).", "r²SCAN+rVV10 relaxation of a clean slab (108 atoms): 947 s on 16 vCPUs (AMD EPYC).", "RPBE relaxation of a bulk metal in the DFT code (2 atoms): 13 s on 8 vCPUs (AMD EPYC).", "RPBE relaxation of a clean slab, 2 runs (108 atoms): 73 to 461 s each on 16 vCPUs (AMD EPYC).", "search for sites and paths on the learned potential PET-OMat-S v1.0.0 (109 atoms): 167 s on 8 vCPUs (Intel Xeon).", "RPBE single points that steer the search in the DFT code, 7 runs (109 atoms): 13 to 20 s each on one H100.", "search for sites and paths on the learned potential PET-OMat-S v1.0.0, corrected to the DFT points so far, 9 runs (109 atoms): 196 to 487 s each on 8 vCPUs (AMD EPYC, Intel Xeon).", "RPBE points that settle a minimum, and its search for lower states, in the DFT code, 3 runs (109 atoms): 37 to 50 s each on one H100.", "RPBE points that settle a saddle, and its search for lower states, in the DFT code, 6 runs (109 atoms): 40 to 93 s each on one H100.", "RPBE single point of a clean slab, with the search for lower states, in the DFT code (108 atoms): 435 s on 16 vCPUs (AMD EPYC).", "RPBE states of a free atom in the DFT code (1 atoms): 39 s on 8 vCPUs (AMD EPYC).", "RPBE single points for the adatom's vibrations in the DFT code, 5 runs (109 atoms): 36 to 49 s each on one H100.", "r²SCAN+rVV10 single point of a clean slab, with the search for lower states, in the DFT code (108 atoms): 1,013 s on 16 vCPUs (AMD EPYC).", "r²SCAN+rVV10 states of a free atom in the DFT code (1 atoms): 259 s on 8 vCPUs (AMD EPYC).", "r²SCAN+rVV10 points that settle a minimum, and its search for lower states, in the DFT code, 4 runs (109 atoms): 55 to 102 s each on one H100.", "r²SCAN+rVV10 points that settle a saddle, and its search for lower states, in the DFT code, 6 runs (109 atoms): 70 to 105 s each on one H100.", "r²SCAN+rVV10 single points that steer the search in the DFT code, 2 runs (109 atoms): 19 to 25 s each on one H100."]}